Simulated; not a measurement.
{"formula": "SrCuF6", "space_group": "P-1", "property": "Bader charges", "method": {"name": "r²SCAN, with Bader's analysis of the density", "program": "our DFT code", "known_error": "In our tests on over 100 crystals, our DFT code's and VASP's mean charges of an element differed by 0.01 e in the median, and by about 0.3 e at most, in perchlorates, where our DFT code's match a calculation with all the electrons."}, "notes": ["Sites are numbered by element in the order of the structure's list, and are given only where an element's atoms differ by 0.05 e or more.", "A Bader charge is not an oxidation state: in a salt it's usually smaller, and in an alloy it also counts how the atoms share the space.", "Our own script averages the atoms' charges, and gives any maximum of the density on a bond between two like atoms of a non-metal or metalloid to those atoms.", "The remaining notes are on the crystal's structure and ground state.", "r²SCAN can choose the wrong magnetic order, or give one to a crystal that really has none."], "caution": "The crystal's structure or ground state is in some doubt; see the notes after the results.", "structure": {"cell": {"a": 4.485, "b": 4.69, "c": 5.968, "alpha": 103.17, "beta": 127.47, "gamma": 81.5}, "sites": [["Sr", "1a", 0, 0, 0], ["Cu", "1g", 0, 0.5, 0.5], ["F", "2i", 0.0857, 0.5636, 0.2605], ["F", "2i", 0.2939, 0.1839, 0.5568], ["F", "2i", 0.3961, 0.7477, 0.8227]], "relaxed_in": "r²SCAN", "starting_structure": "a calculated one from the Alexandria database"}, "values": {"mean_charges_e": {"Sr": 1.78, "Cu": 1.82, "F": -0.6}, "charges_of_unlike_sites_e": {"F1": -0.58, "F2": -0.57, "F3": -0.66}, "mean_basin_volumes_Å3": {"Sr": 16.1, "Cu": 6.3, "F": 12.4}}, "ground_state": {"method": "r²SCAN", "program": "our DFT code", "energy_above_hull_meV_per_atom": 0, "magnetic_order": "antiferromagnetic"}, "notes_on_the_results": {"notes": ["The remaining notes are on the crystal's structure and ground state.", "The crystal's relaxation moved far from the starting structure.", "Without a U, the gap in r²SCAN of a compound with moments on an open d shell can be several times too narrow."]}, "run_times": {"this_property": ["Our DFT code, r²SCAN single point with Bader charges (16 atoms, 216 k-points, spin-polarised): 47 s on 16 vCPUs (AMD EPYC)."]}}